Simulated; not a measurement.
{"formula": "AlNbO4", "space_group": "Pbcn", "property": "Seebeck coefficient against doping and temperature", "of": {"carriers": "holes"}, "method": {"name": "Boltzmann equation at a constant relaxation time, on HSE06's bands with spin–orbit coupling, as our own script fitted them to its levels and r²SCAN's", "program": "The DFT code and BoltzTraP2 26.3.1", "known_error": "In our only tests with gaps over 1 eV in r²SCAN, on three oxides and TiCoSb, whose gaps reach 2.2 eV, it fell short of all 14 measured coefficients, typically by a third. Our checks add no k-points between the lines that a note describes, so a value can occasionally be off by several times what they show, above all where many bands cross near an edge, as in a supercell."}, "notes": ["Each mass is that of one parabolic band with as many holes and the same conductivity or Seebeck coefficient.", "The values without an axis are for grains of all orientations side by side.", "While one sign of carrier conducts, the coefficient depends on how the relaxation time changes with energy, and not on its length. The second set of values has scattering in proportion to the density of states, which in doped crystals missed measurements by more, nearly always falling short, and sometimes had the wrong sign.", "Doping only moves the Fermi level in the static crystal's bands, which is crude at 10²¹ per cm³. Phonon drag and polarons are left out, and whether the crystal can be so doped or so heated isn't calculated.", "The remaining notes are on the crystal's structure and ground state.", "In a wide-gap oxide of Ti, V, Nb, Ta, Mo or W, the gap in r²SCAN is typically 0 to 15% below the measured edge of absorption, by our tests."], "caution": "Some of these results are doubtful; see the notes after them.", "values": {"net_doping_per_cm3": [1e+18, 1e+19, 1e+20, 1e+21], "seebeck_coefficient_microvolt_per_K": {"300 K": [633, 435, 244, 98], "600 K": [739, 541, 345, 165], "900 K": [803, 605, 407, 219]}, "seebeck_coefficient_with_scattering_by_density_of_states_microvolt_per_K": {"300 K": [573, 375, 182, 48], "600 K": [665, 467, 271, 93], "900 K": [726, 528, 330, 142]}, "seebeck_coefficient_by_axis_microvolt_per_K": {"a": {"300 K": [639, 442, 252, 112], "600 K": [750, 552, 356, 173], "900 K": [810, 611, 414, 223]}, "b": {"300 K": [603, 405, 212, 73], "600 K": [701, 503, 307, 132], "900 K": [765, 567, 370, 183]}, "c": {"300 K": [637, 439, 247, 87], "600 K": [736, 538, 342, 163], "900 K": [804, 605, 408, 221]}}, "conductivity_over_relaxation_time_1e18_per_ohm_m_s": {"300 K": [0.016, 0.16, 1.6, 14], "600 K": [0.012, 0.12, 1.2, 11], "900 K": [0.0092, 0.092, 0.91, 8.2]}, "conductivity_over_relaxation_time_by_axis_1e18_per_ohm_m_s": {"a": {"300 K": [0.021, 0.21, 2.1, 20], "600 K": [0.018, 0.18, 1.8, 16], "900 K": [0.014, 0.14, 1.4, 12]}, "b": {"300 K": [0.0069, 0.069, 0.64, 3.7], "600 K": [0.004, 0.04, 0.38, 2.8], "900 K": [0.0025, 0.025, 0.24, 2.0]}, "c": {"300 K": [0.02, 0.2, 2.0, 17], "600 K": [0.016, 0.16, 1.5, 13], "900 K": [0.011, 0.11, 1.1, 10]}}, "fermi_level_below_the_valence_band_top_eV": {"300 K": [-0.13, -0.07, 0.0, 0.1], "600 K": [-0.32, -0.2, -0.08, 0.06], "900 K": [-0.54, -0.37, -0.19, 0.01]}, "conductivity_mass_in_electron_masses": {"300 K": [1.8, 1.8, 1.8, 2.1], "600 K": [2.3, 2.3, 2.3, 2.6], "900 K": [3.1, 3.1, 3.1, 3.4]}, "seebeck_mass_in_electron_masses": {"300 K": [3.0, 3.0, 3.0, 3.5], "600 K": [3.4, 3.4, 3.4, 3.5], "900 K": [3.7, 3.7, 3.7, 3.8]}, "highest_power_factor_over_relaxation_time_1e10_W_per_m_K2_s": {"300 K": 14, "600 K": 29, "900 K": 39}, "doping_at_that_power_factor_per_cm3": {"300 K": 7e+20, "600 K": 1e+21, "900 K": 1e+21}, "seebeck_coefficient_at_that_power_factor_microvolt_per_K": {"300 K": 117, "600 K": 165, "900 K": 219}, "gap_of_these_bands_eV": 4.24}, "structure": {"cell": {"a": 4.478, "b": 11.299, "c": 4.759}, "sites": [["Al", "4c", 0, 0.0662, 0.25], ["Nb", "4c", 0, 0.3331, 0.25], ["O", "8d", 0.2266, 0.1869, 0.0806], ["O", "8d", 0.2324, 0.0572, 0.5773]], "relaxed_in": "r²SCAN", "starting_structure": "a guess, made by putting other elements into another crystal's structure, and relaxing or resizing it with learned potentials"}, "ground_state": {"method": "r²SCAN", "program": "dft", "energy_above_hull_meV_per_atom": 17, "magnetic_order": "none"}, "notes_on_the_results": {"notes": ["The bands are r²SCAN's, corrected by a fit to HSE06's own levels at 38 k-points. Near the edges the fit misses a point that is left out of it by about 4 meV, on average.", "The bands have a gap of 4.24 eV, against a gap of 3.20 eV in r²SCAN with spin–orbit coupling.", "Within 0.3 eV of their top, the valence bands have maxima at a point near k = (0.39, 0, 0) (2 valleys), at Γ (one valley, 0.08 eV lower), at the zone-boundary point k = (0, 0.5, 0) (one valley, 0.10 eV lower), at the zone-boundary point k = (0, 0, 0.5) (one valley, 0.23 eV lower) and further off at other points. Here k is in the reciprocal axes of the conventional cell. Valleys with a barrier of under 15 meV between them count as one. Where two bands cross, the interpolation can make the crossing look like a valley.", "The sums count the calculated bands' states within 1.2 eV of the band edges, with BoltzTraP2's limit on the Fermi function's argument (fd._FD_XMAX) set to 60. For the second set, our script finds the mean squared velocity at each energy in bins of 0.005 meV, on up to eight randomly shifted k-meshes.", "BoltzTraP2 interpolated the bands from 401 k-points that symmetry leaves distinct, and misses further points near the edges by about 3 meV. The crystal's lattice planes lie up to 11.3 Å apart, so each k-point near a band edge was put on a line of 12 across the zone, at right angles to those planes. As a check, the sums were repeated with lines of half as many, and with a Fourier series that is smoother from one line to the next, each time with other random shifts. That changes the given tables of Seebeck coefficients and conductivities by 4% or less, with a coefficient's size taken as at least 86 μV/K and at most 500.", "The highest power factor is sought among the dopings of 10¹⁷ to 10²¹ per cm³ that give the coefficient the carriers' own sign, and leave the Fermi level within 0.5 eV of the gap. At 600 and 900 K it is still rising at one of those limits.", "The remaining notes are on the crystal's structure and ground state.", "The crystal lies 17 meV per atom above another structure of this formula, one from the Materials Project in space group C2/m."]}, "run_times": {"this_property": ["r²SCAN+SOC single point with band energies, 7 runs (24 atoms, 40 k-points): from 11 s (bands at 8 k-points) to 36 s (bands at 65 k-points) on 16 vCPUs (AMD EPYC), summing to 2.8 min.", "Gaussian-process model of a hybrid's correction to the bands, 3 runs: 2 to 3 s each on 4 vCPUs (AMD EPYC), summing to 7 s.", "HSE06+SOC single point with band energies, 3 runs (24 atoms, 18 k-points, light settings): from 95 s (bands at 9 k-points) to 1.9 min (bands at 12 k-points) on 16 vCPUs (AMD EPYC), summing to 5.0 min.", "r²SCAN+SOC single point with band energies, 3 runs (24 atoms, 40 k-points): from 59 s (bands at 71 k-points) to 1.9 min (bands at 72 k-points) on 16 vCPUs (Intel Xeon), summing to 4.1 min.", "BoltzTraP2, band interpolation and Boltzmann transport, 3 runs (24 atoms, 19 bands): from 33 s (250 irreducible k-points) to 34 s (401 irreducible k-points) on 4 vCPUs (Intel Xeon), summing to 1.7 min.", "BoltzTraP2, band interpolation and search for valleys (24 atoms, 19 bands, 192 irreducible k-points): 4 s on 4 vCPUs (Intel Xeon).", "Together these used 3.3 vCPU-hours."]}}